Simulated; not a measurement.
{"formula": "Ca2Fe2O5", "space_group": "Pbam", "property": "magnetic ordering temperature, exchange couplings and magnons", "method": {"name": "r²SCAN linear response, with a classical Monte Carlo", "program": "The DFT code and UppASD 6.0.2", "known_error": "On insulators it came within a fifth of the measured ordering temperature for 10 of 16 in our first test, but within a quarter for only 3 of 11 in a second, where it gave 0.5 to 5 times the measured one."}, "notes": ["The spins are turned slightly, with all the electrons free to relax, and the energy is mapped on E = −Σ J e·e over pairs of unit vectors, so a positive J favours parallel spins.", "The magnons are from linear spin-wave theory without anisotropy.", "The response is on a k-mesh of 54 points, with 372 empty bands and a smearing of 0.05 eV.", "The response leaves out the U with which the crystal was relaxed.", "The Curie–Weiss temperature is much rougher than an ordering temperature, and can have the wrong sign where couplings compete.", "A coupling's neighbours are the number of such pairs that an atom of its first site has, on average.", "With the same couplings, quantum spins S would have mean-field and Curie–Weiss temperatures (S + 1)/S times as large as these classical ones.", "For Cr, Mn, Fe and Ni, r²SCAN's couplings are about 1.1 to 1.7 times too strong (judging by Alaei et al., arXiv:2504.15764). Classical spins order too low, which partly hides that in the temperature.", "The remaining notes are on the crystal's structure and ground state.", "In our tests on oxides, the gap in r²SCAN with a U missed measured ones by 0.5 eV on average, and was about as often too wide as too narrow.", "r²SCAN+U can choose the wrong magnetic order, or give one to a crystal that really has none."], "values": {"neel_temperature_K": 812, "mean_field_temperature_K": 1190, "curie_weiss_temperature_K": -1130, "model_keeps_the_order": true, "magnon_bandwidth_meV": 136, "fastest_magnon_speed_km_per_s": 46, "mean_spins_with_what_they_induce_μB": {"Fe": 4.6}, "chief_couplings": [{"pair": "Fe–Fe", "distance_Å": 3.5, "neighbours": 2, "spins": "opposed", "J_meV": -75.3}, {"pair": "Fe–Fe", "distance_Å": 3.85, "neighbours": 1, "spins": "opposed", "J_meV": -1.6}, {"pair": "Fe–Fe", "distance_Å": 3.9, "neighbours": 1, "spins": "opposed", "J_meV": -53.9}, {"pair": "Fe–Fe", "distance_Å": 3.97, "neighbours": 2, "spins": "opposed", "J_meV": -46.3}]}, "measured": ["Measured on Ca2Fe2O5 (Pnma): Curie-Weiss temperature -615 K.", "Measured on Ca2Fe2O5 (brownmillerite, Pnma): Néel temperature 725 K (powder).", "Measured on Ca2Fe2O5 (brownmillerite, Pnma): Néel temperature 720 K (approximate)."], "structure": {"cell": {"a": 5.365, "b": 10.072, "c": 3.967}, "sites": [["Ca", "4g", 0.2233, 0.1167, 0], ["Fe", "4h", 0.2469, 0.3614, 0.5], ["O", "2b", 0, 0, 0.5], ["O", "4g", 0.2208, 0.3832, 0], ["O", "4h", 0.0982, 0.6939, 0.5]], "relaxed_in": "r²SCAN+U (U = 2.5 eV on Fe)", "starting_structure": "a calculated one from the Alexandria database"}, "ground_state": {"method": "r²SCAN+U", "program": "dft", "energy_above_hull_meV_per_atom": 40, "magnetic_order": "antiferromagnetic"}, "notes_on_the_results": {"notes": ["In this calculation it is an insulator.", "All of one atom's couplings add up to: Fe +309 meV. In such a sum each counts as positive where it favours this order. The model fades them out between 7 and 14 Å, and each sum is of the faded ones, though the chief couplings are given whole. In the model, parallel spins lie 300 meV per spin above this order, with the structure held.", "In the model this order is stable against every small turn, so no spiral, canting or other order lies lower.", "The remaining notes are on the crystal's structure and ground state.", "The crystal lies 40 meV per atom above another structure of this formula, a measured one (COD 7229416) in space group Pnma."]}, "run_times": {"this_property": ["r²SCAN single point (36 atoms, 54 k-points, spin-polarised, light settings): 11 s on 16 vCPUs (AMD EPYC).", "r²SCAN single point with exchange couplings (36 atoms, 54 k-points, spin-polarised): 12 min on 16 vCPUs (AMD EPYC).", "UppASD, classical Heisenberg Monte Carlo temperature scan with the model's ground state and spin waves (8 spins and 856 couplings per cell, supercells of some thousands of spins): 42 s on 16 vCPUs (AMD EPYC).", "Together these used 3.4 vCPU-hours."]}}